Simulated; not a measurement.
{"formula": "Gd3Co2Ge4", "space_group": "C2/m", "property": "Mössbauer parameters", "of": {"nucleus": "155Gd"}, "method": {"name": "r²SCAN", "program": "dft", "known_error": "In our tests its isomer shifts missed 17 measured ones by 0.02 mm/s on average, of a range of 0.7."}, "notes": ["The parameters are for atoms at rest. Velocities are for the γ ray of 86.5 keV. The coupling is eQVzz, for the ground level's tabulated quadrupole moment Q of +1270 mb (Stone, IAEA, INDC(NDS)-0833, 2021). A site's number counts its element's sites in the structure's order.", "The isomer shift is against a source in SmPd₃, from the density at the nucleus by a straight line that is fitted to the measured shifts of 17 sites. Thirteen of those sites are in closely related silicides, and none is in an oxide. In our tests on three metals, Vzz was 0.4 to 1.6 times the measured one.", "Spin–orbit coupling is left out, which can move the gradients at and beside Gd. In our tests it moved some heavy elements' by next to nothing, and Bi's in Bi₂Se₃ by over half.", "The gradients are those of the magnetic state, whose order, uneven filling of the orbitals or slight distortion can give a site a gradient or an asymmetry that the structure's symmetry forbids.", "The remaining notes are on the crystal's structure and ground state.", "r²SCAN puts the magnetic metals Cr, Fe and Co too low in energy beside many of their compounds, so one that has been made can seem unstable, most of all where that element is among its competing phases.", "A non-collinear magnetic order, of which none was calculated, may be lower.", "r²SCAN can give a metal moments that are too large, or that the real one lacks, and can choose the wrong order."], "caution": "The crystal's structure or ground state is in some doubt; see the notes after the results.", "values": {"sites": {"Gd1": {"isomer_shift_mm_per_s": 0.59, "quadrupole_coupling_mm_per_s": 0.71, "Vzz_1e21_V_per_m2": 1.62, "asymmetry": 0.23, "Vzz_axis": "at 65° to its shortest bond (to Ge)"}, "Gd2": {"isomer_shift_mm_per_s": 0.45, "quadrupole_coupling_mm_per_s": -1.84, "Vzz_1e21_V_per_m2": -4.18, "asymmetry": 0.8, "Vzz_axis": "at 20° to its shortest bond (to Co)"}}, "mean_isomer_shift_mm_per_s": 0.5}, "structure": {"cell": {"a": 10.719, "b": 4.186, "c": 8.094, "beta": 107.59}, "sites": [["Gd", "2a", 0, 0, 0], ["Gd", "4i", 0.3759, 0, 0.3085], ["Co", "4i", 0.3104, 0, 0.6337], ["Ge", "4i", 0.1002, 0, 0.4007], ["Ge", "4i", 0.289, 0, 0.9201]], "relaxed_in": "r²SCAN", "starting_structure": "a calculated one from the Materials Project"}, "ground_state": {"method": "r²SCAN", "program": "dft", "energy_above_hull_meV_per_atom": 21, "magnetic_order": "antiferromagnetic"}, "notes_on_the_results": {"notes": ["No hyperfine field is given, since in our tests at Eu and Gd its contact part was 3 to 8 times the whole measured field.", "The remaining notes are on the crystal's structure and ground state.", "In its magnetic order, a distortion shifts atoms by up to 0.01 Å, which is averaged out in the structure that is given."]}, "run_times": {"this_property": ["r²SCAN single point with electric field gradients, 2 runs (18 atoms, spin-polarised): 1.8 min (270 k-points) and 14 min (594 k-points) on 16 vCPUs (AMD EPYC)."]}}